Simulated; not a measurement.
{"formula": "La5Cu3", "space_group": "P4/mmm", "property": "relaxed structure and formation energy", "method": {"name": "r²SCAN", "program": "dft", "known_error": "On alloys and other crystals with few anions or none in our tests, it missed measured formation enthalpies by 0.05 eV per atom and volumes by 1.5% on average. Its competing phases and elements may have used any of our builds. Put on one zero, their energies agreed within 0.13 meV per atom in nine of ten, but about one magnetic run in fifty ended in another state."}, "notes": ["A learned potential took the relaxation's first steps, and DFT finished it. No distortion of lower symmetry was looked for, except any that an order of spins or orbitals brings, so the crystal may be unstable against one.", "The hull is built from a list of measured and predicted phases of these elements, in the same method. Most of those were relaxed by a learned potential and then loosely by DFT, which in a few left the potential's cell as it was.", "In our tests the cohesive energies of 22 transition metals missed by 0.4 eV per atom on average, and a compound carries its elements' errors in proportion.", "The states at the Fermi level are averaged over about 0.1 eV.", "A label such as La1 counts that element's sites, in the structure's order.", "The formation energy is relative to double hcp La and fcc Cu.", "Our list of phases has no other structure of this formula, so none was compared.", "r²SCAN can give a metal moments that are too large, or that the real one lacks, and can choose the wrong order."], "structure": {"cell": {"a": 3.699, "c": 16.224}, "sites": [["La", "1a", 0, 0, 0], ["La", "2g", 0, 0, 0.2176], ["La", "2h", 0.5, 0.5, 0.3927], ["Cu", "1b", 0, 0, 0.5], ["Cu", "2h", 0.5, 0.5, 0.1137]], "relaxed_in": "r²SCAN", "before_relaxation": {"source": "a calculated one from the Alexandria database", "space_group": "P4/mmm", "cell": {"a": 3.681, "c": 16.362}, "sites": [["La", "1a", 0, 0, 0], ["La", "2g", 0, 0, 0.2181], ["La", "2h", 0.5, 0.5, 0.3922], ["Cu", "1b", 0, 0, 0.5], ["Cu", "2h", 0.5, 0.5, 0.1114]]}}, "values": {"formation_energy_eV_per_atom": -0.087, "energy_above_hull_meV_per_atom": 40, "cohesive_energy_eV_per_atom": 4.0, "band_gap_eV": 0.0, "states_at_fermi_level_per_eV_per_atom": 0.94, "unenhanced_sommerfeld_coefficient_mJ_per_K2_per_mol_of_atoms": 2.22, "density_g_per_cm3": 6.62, "volume_Å3_per_atom": 27.75, "magnetic_order": "antiferromagnetic", "kind_of_order_is_decided_in_this_method": true, "net_moment_μB_per_formula_unit": 0.0, "dimensions_of_bonding": 3, "is_polar": false, "nearest_neighbours_Å": {"La–Cu": 3.11}, "neighbours": {"La1": "8 Cu at 3.20 Å and 6 La (2 at 3.53 and 4 at 3.70 Å)", "La2": "4 Cu at 3.11 Å and 9 La (1 at 3.53, 4 at 3.70 and 4 at 3.86 Å)", "La3": "4 Cu at 3.14 Å and 9 La (1 at 3.48, 4 at 3.70 and 4 at 3.86 Å)", "Cu1": "8 La at 3.14 Å [cube]", "Cu2": "8 La (4 at 3.11 and 4 at 3.20 Å) [cube]"}, "shortest_distances_of_other_pairs_Å": {"Cu–Cu": 3.69}, "lowest_mixture_of_other_formulas": [{"formula": "La2Cu", "space_group": "Pnma", "share_of_atoms": 0.75, "formation_energy_eV_per_atom": -0.115, "structure_is_by_analogy": true}, {"formula": "LaCu", "space_group": "Pnma", "share_of_atoms": 0.25, "formation_energy_eV_per_atom": -0.162, "structure_is_from": "the Materials Project"}], "energy_above_that_mixture_meV_per_atom": 40}, "notes_on_the_results": {"notes": ["The relaxed crystal is itself among the listed phases, one from Alexandria."]}, "run_times": {"relaxation_and_ground_state": ["The learned potential PET-MAD, first guess at the structure, which DFT may not use (8 atoms): 12 s on 4 vCPUs (AMD EPYC).", "r²SCAN single point, 9 runs (8 atoms): from 10 s (196 k-points, light settings) to 46 s (392 k-points, spin-polarised) on 4 vCPUs (AMD EPYC), summing to 4.0 min.", "r²SCAN single point, 14 runs (spin-polarised): from 16 s (8 atoms, 507 k-points) to 55 s (16 atoms, 128 k-points, light settings) on 16 vCPUs (AMD EPYC), summing to 7.9 min.", "r²SCAN relaxation (8 atoms, 200 k-points, spin-polarised, 5 steps): 18 s on 16 vCPUs (AMD EPYC).", "r²SCAN single point with band energies (16 atoms, 196 k-points, bands at 90 k-points, spin-polarised): 56 s on 16 vCPUs (AMD EPYC).", "Together these used 2.7 vCPU-hours."]}}